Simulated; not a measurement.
{"formula": "Y2Cu15Al2", "space_group": "R-3m", "property": "plasma frequency and Fermi velocity", "method": {"name": "r²SCAN", "program": "The DFT code and BoltzTraP2 26.3.1", "known_error": "In our tests on 28 metals, its plasma frequencies missed the measured ones by 13% in the median and were mostly too high, most of all in the magnets Fe and FeSn, at 1.7 and 2.6 times the measured."}, "notes": ["BoltzTraP2 interpolated the bands from 1794 irreducible k-points. The sums over the Fermi surface are at 300 K, without spin–orbit coupling. The plasma frequency is Drude's, unscreened. All electrons are taken to have one mean free path λ, which isn't calculated. Correlations that make electrons heavier are left out."], "values": {"plasma_frequency_eV": 4.75, "rms_fermi_velocity_1e5_m_per_s": 5.03, "resistivity_times_mean_free_path_1e-16_ohm_m2": 11.8, "lowest_plasma_frequency_eV": 4.61, "highest_plasma_frequency_eV": 4.81, "resistivity_times_mean_free_path_along_best_axis_1e-16_ohm_m2": 11.1, "resistivity_times_mean_free_path_along_worst_axis_1e-16_ohm_m2": 13.5}, "structure": {"cell": {"a": 8.468, "c": 12.582}, "sites": [["Y", "6c", 0, 0, 0.3496], ["Cu", "9d", 0.5, 0, 0.5], ["Cu", "18f", 0.2942, 0, 0], ["Cu", "18h", 0.1669, 0.8331, 0.4858], ["Al", "6c", 0, 0, 0.1031]], "relaxed_in": "r²SCAN", "starting_structure": "a calculated one from the Alexandria database"}, "ground_state": {"method": "r²SCAN", "program": "dft", "energy_above_hull_meV_per_atom": 31, "magnetic_order": "none"}, "notes_on_the_results": {"notes": ["The plasma frequency is 4.81 eV in the ab plane and 4.61 along c, with a root mean square of 4.75. On their own k-mesh, these sums have 0.47 states per eV and atom at the Fermi level.", "The resistivity times λ is 11.1 × 10⁻¹⁶ Ω m² in the ab plane and 13.5 along c, with a harmonic mean of 11.8."]}, "run_times": {"this_property": ["r²SCAN single point with band energies, 13 runs (19 atoms, 175 k-points): from 10 s (bands at 44 k-points) to 75 s (bands at 320 k-points) on 16 vCPUs, summing to 9.8 min.", "BoltzTraP2, band interpolation and Boltzmann transport, 5 runs (19 atoms): from 4 s (9 bands, 44 irreducible k-points) to 19 s (10 bands, 1,794 irreducible k-points) on 4 vCPUs (Intel Xeon), summing to 39 s.", "Together these used 2.7 vCPU-hours."]}}